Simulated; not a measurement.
{"formula": "Ca2Fe7O11", "space_group": "C2/m", "property": "relaxed structure and formation energy", "method": {"name": "r²SCAN", "program": "dft", "known_error": "On oxides and halides in our tests, it missed measured formation enthalpies by 0.07 eV per atom and volumes by 1% on average. Its competing phases and elements may have used any of our builds. Put on one zero, their energies agreed within 0.13 meV per atom in nine of ten, but about one magnetic run in fifty ended in another state."}, "notes": ["The hull is built from a list of measured and predicted phases of these elements, in the same method. Most of those were relaxed by a learned potential and then loosely by DFT, which in a few left the potential's cell as it was.", "In our tests the cohesive energies of 22 transition metals missed by 0.4 eV per atom on average, and a compound carries its elements' errors in proportion.", "A label such as Fe1 counts that element's sites, in the structure's order.", "The formation energy is relative to fcc Ca, ferromagnetic bcc Fe and O₂ molecules.", "Our list of phases has no other structure of this formula, so none was compared.", "Its gap is called direct or indirect in the zone of the magnetic cell, which is twice as large as the crystal's primitive cell and folds its bands.", "r²SCAN can choose the wrong magnetic order, or give one to a crystal that really has none.", "r²SCAN puts the magnetic metals Cr, Fe and Co too low in energy beside many of their compounds, so this crystal's energy above the hull may be too high."], "caution": "Some of these results are doubtful; see the notes after them.", "values": {"formation_energy_eV_per_atom": -1.921, "energy_above_hull_meV_per_atom": 30, "cohesive_energy_eV_per_atom": 5.32, "band_gap_eV": 0.31, "gap_is_direct": false, "least_direct_gap_eV": 0.35, "density_g_per_cm3": 5.13, "volume_Å3_per_atom": 10.46, "magnetic_order": "antiferromagnetic", "kind_of_order_is_decided_in_this_method": true, "net_moment_μB_per_formula_unit": 0.0, "dimensions_of_bonding": 3, "is_polar": false, "nearest_neighbours_Å": {"Fe–O": 1.89, "Ca–O": 2.32}, "neighbours": {"Ca": "8 O (6 at 2.32 to 2.38 and 2 at 2.75 to 3.02 Å) and 2 Fe at 3.03 and 3.05 Å [1 more O at 3.14 Å]", "Fe1": "6 O (2 at 1.93 and 4 at 2.17 Å, the nearest two 180° apart) [FeO₆ octahedron, uneven bonds, angles 87 to 93°]", "Fe2 and Fe4": "6 O at 1.90 to 2.31 Å and 1 Fe at 2.77 Å [FeO₆ octahedron, uneven bonds, angles 80 to 101°]", "Fe3": "6 O at 1.89 to 2.26 Å [FeO₆ octahedron, uneven bonds, angles 81 to 99°]", "O1": "6 Fe (4 at 2.16 and 2 at 2.31 Å)", "O2 and O3": "3 Fe at 1.90 to 2.11 Å and 2 Ca at 2.38 Å", "O4": "5 Fe (2 at 2.08 and 3 at 2.10 Å) and 1 Ca at 3.02 Å", "O5": "2 Fe at 1.89 and 1.90 Å (139° apart) and 2 Ca at 2.32 Å", "O6": "5 Fe (2 at 2.05, 2 at 2.17 and 1 at 2.26 Å) and 1 Ca at 2.75 Å"}, "shortest_distances_of_other_pairs_Å": {"Ca–Ca": 3.08}, "lowest_mixture_of_other_formulas": [{"formula": "Fe3O4", "space_group": "Fd-3m", "share_of_atoms": 0.525, "formation_energy_eV_per_atom": -1.639, "structure_is_from": "the Materials Project"}, {"formula": "Ca2Fe2O5", "space_group": "Pnma", "share_of_atoms": 0.45, "formation_energy_eV_per_atom": -2.422, "structure_is_from": "the Materials Project"}, {"formula": "Fe", "share_of_atoms": 0.025}], "energy_above_that_mixture_meV_per_atom": 30}, "structure": {"cell": {"a": 9.741, "b": 3.08, "c": 14.153, "beta": 99.66}, "sites": [["Ca", "4i", 0.4305, 0, 0.7769], ["Fe", "2a", 0, 0, 0], ["Fe", "4i", 0.1215, 0, 0.4461], ["Fe", "4i", 0.283, 0, 0.0999], ["Fe", "4i", 0.3512, 0, 0.3544], ["O", "2d", 0, 0.5, 0.5], ["O", "4i", 0.0101, 0, 0.6699], ["O", "4i", 0.0689, 0, 0.88], ["O", "4i", 0.2453, 0, 0.5828], ["O", "4i", 0.2483, 0, 0.2276], ["O", "4i", 0.3462, 0, 0.9532]], "relaxed_in": "r²SCAN", "before_relaxation": {"source": "a calculated one from the Materials Project", "space_group": "C2/m", "cell": {"a": 10.022, "b": 3.059, "c": 14.432, "beta": 100.26}, "sites": [["Ca", "4i", 0.4211, 0, 0.7759], ["Fe", "2a", 0, 0, 0], ["Fe", "4i", 0.1239, 0, 0.4512], ["Fe", "4i", 0.2918, 0, 0.0987], ["Fe", "4i", 0.3614, 0, 0.3526], ["O", "2d", 0, 0.5, 0.5], ["O", "4i", 0.0058, 0, 0.6707], ["O", "4i", 0.0619, 0, 0.8775], ["O", "4i", 0.2473, 0, 0.5873], ["O", "4i", 0.2525, 0, 0.2269], ["O", "4i", 0.3485, 0, 0.9557]]}}, "notes_on_the_results": {"notes": ["DFT reaches this structure both by itself and after a learned potential has taken the relaxation's first steps. No distortion of lower symmetry was looked for, except any that an order of spins or orbitals brings, so the crystal may be unstable against one.", "Through its 8 O, Ca shares faces with 2 Ca, edges with 10 Fe, and corners with 6 Fe. Through its 6 O, each Fe shares edges with 2 to 4 Ca and 7 to 10 Fe, and corners with 0 to 3 Ca and 3 to 4 Fe (Fe–O–Fe 139 to 180°).", "In its magnetic order, a distortion shifts atoms by up to 0.02 Å, which is averaged out in the structure that is given. Before that averaging, Fe4 has 6 O at 1.90 to 2.31 Å; Fe3 has 6 O at 1.89 to 2.26 Å.", "Without a U, the gap in r²SCAN of a compound with moments on an open d shell can be several times too narrow."]}, "run_times": {"relaxation_and_ground_state": ["r²SCAN single point, 2 runs (20 atoms, 48 k-points, spin-polarised): 13 to 39 s each on 4 vCPUs (Intel Xeon).", "r²SCAN single point (20 atoms, 480 k-points, spin-polarised): 4 s on one H100 GPU.", "r²SCAN relaxation (20 atoms, 192 k-points, spin-polarised, 6 steps): 38 s on 16 vCPUs (AMD EPYC).", "r²SCAN relaxation (20 atoms, 80 k-points, spin-polarised, 5 steps): 4 s on one H100 GPU.", "r²SCAN single point, 66 runs: from 7 s (20 atoms, 144 k-points, light settings) to 2.9 min (40 atoms, 320 k-points, spin-polarised) on 16 vCPUs (AMD EPYC), summing to 25 min.", "r²SCAN relaxation, 5 runs (spin-polarised): from 37 s (20 atoms, 192 k-points, 6 steps) to 87 s (40 atoms, 96 k-points, 7 steps) on 16 vCPUs (AMD EPYC), summing to 5.4 min.", "r²SCAN single point with band energies, 2 runs (40 atoms, 320 k-points, spin-polarised): 2.6 min (bands at 45 k-points) and 3.2 min (bands at 191 k-points) on 16 vCPUs (AMD EPYC).", "Together these used 9.9 vCPU-hours and 8 s of an H100."]}}